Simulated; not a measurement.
{"formula": "PrTi2Al20", "space_group": "Fd-3m", "property": "surface energy and work function", "of": {"face": "(1 1 0)", "termination": "1.5 Al (out of 5 Al), with half a plane of TiAl at 1.20 Å, 2 Al at 1.38 Å, 3.5 Al (out of 5 Al) at 2.38 Å and PrTiAl5 at 3.79 Å beneath it as cut"}, "method": {"name": "r²SCAN on a slab", "program": "our DFT code", "known_error": "In our r²SCAN tests, work functions were 0.2 eV too low on average and up to 0.7 (37 faces of 16 crystals), and five elements' mean surface energies within 21% of measurement; compounds' are untested."}, "notes": ["The surface stress is rough: in our test on one face of a metal, it went from 0.8 to 1.9 N/m with the mesh and the thickness.", "The cut isn't flat, but goes round some atoms.", "The cut breaks 39.6 Al–Al (2.72 to 3.13 Å), 10.6 Pr–Al (3.17 to 3.24 Å) and 4.0 Ti–Al (2.59 Å) bonds per nm², for the two new faces together.", "The slab is bare and stoichiometric. A learned potential (PET-OMat) chose its cut and starting positions, from which r²SCAN relaxed it, with its middle held. A reconstruction may have been missed, and no other thickness was tried.", "The remaining notes are on the crystal's structure and ground state.", "Pr is calculated as trivalent, with its 4f electrons held in the core, so their moment and levels are left out. Its PAW file is pslibrary's, regenerated with an added f projector that was set by agreement with VASP."], "values": {"surface_energy_J_per_m2": 1.34, "work_function_eV": 4.34, "tensile_surface_stress_averaged_over_directions_N_per_m": 1.6, "outer_atoms_move_out_from_slab_middle_A": {"Al": -0.19}}, "structure": {"origin_choice": 2, "cell": {"a": 14.631}, "sites": [["Pr", "8a", 0.125, 0.125, 0.125], ["Ti", "16d", 0.5, 0.5, 0.5], ["Al", "16c", 0, 0, 0], ["Al", "48f", 0.4869, 0.125, 0.125], ["Al", "96g", 0.059, 0.059, 0.3261]], "relaxed_in": "r²SCAN", "starting_structure": "a measured one from the Crystallography Open Database", "slab": {"atoms": 92, "thickness_A": 10.3, "surface_cell": {"a": 10.35, "b": 14.63, "gamma": 90.0}}}, "ground_state": {"method": "r²SCAN", "program": "our DFT code", "energy_above_hull_meV_per_atom": 1, "magnetic_order_without_4f_moments": "none"}, "notes_on_the_results": {"notes": ["Another cut of this face gives 1.39 J/m²."]}, "run_times": {"this_property": ["The learned potential PET-OMat, first guess at the structure, which DFT may not use (46 atoms): 14 s on 4 vCPUs (AMD EPYC).", "The learned potential PET-OMat, screening and relaxations of candidate slabs, 4 runs: from 67 s (at most 112 atoms, 1 face) to 4.1 min (at most 200 atoms, 4 faces) on 16 vCPUs (AMD EPYC), summing to 8.8 min.", "Our DFT code, r²SCAN relaxation in a fixed cell, 6 runs (92 atoms, cell with vacuum): from 39 s (16 k-points, 5 steps) to 4.2 min (12 k-points, 6 steps) on 16 vCPUs, summing to 15 min.", "Our DFT code, r²SCAN single point, 9 runs: from 38 s (46 atoms, 324 k-points) to 3.0 min (92 atoms, 36 k-points, cell with vacuum) on 16 vCPUs, summing to 17 min.", "Together these used 11 vCPU-hours.", "These runs were for 6 cuts of its faces together."]}}